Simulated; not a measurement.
{"material": "amorphous SiO₂/largely crystalline HfO₂ with an oxide layer of 50% Eu and 50% Zr", "family": "dipole layers between amorphous silica and largely crystalline hafnia", "design": {"dopant": "Zr", "codopant": "Eu", "share": 50}, "added_cations_1e14_per_cm2": {"Eu": 3.63, "Zr": 3.63}, "method": "Learned potentials made this structure. NEP89 quenched the two films, and PET-MAD relaxed them, and then, with every mass set to 25 u, melted the middle of the stack at 5000 K, held it at 3200 K for 4.5 ps, cooled it to 1400 K in 9 ps and then to 100 K, and relaxed it. r²SCAN in VASP at 420 eV (PAW, Γ point, dipole correction) then relaxed it for up to 12 steps, towards 0.12 eV/Å. Atoms tagged 0 stayed where the potentials put them, and those tagged 2 moved as one body. A threshold shift is the vacuum step of a blank, which is the same stack with a layer of HfO₂, less this stack's. The learned potential is poor for open 4f shells, so it melted Y in place of Eu, and only the DFT relaxation tells the two apart. There Eu is trivalent, with its 4f electrons held in the core, so their levels are left out of the gap. Our DFT code has no PAW file of Eu, Gd or Yb with 4f in the core, so VASP calculated these cells. The undoped ones are our DFT code's.", "check_against_measurements": "This method missed its check: for six elements, differences between mean shifts were 0.32 V off, where 0.25 was allowed and predicting no change gives 0.44. That supports a large change's direction, and not its size. The other quantities are unchecked. No measured shift was compared for Eu. No measured shift was compared for Zr.", "limits": "There is no silicon channel, gate metal or fixed charge, and the layer was put at the interface by hand. The potentials have no explicit long-range electrostatics. PET-MAD's energies favour large dipoles more than r²SCAN's do, so it probably exaggerates differences between layers. The slab's free faces can set its gap. The melt's height is fixed by an assumed volume for each oxide, which the added thickness mostly repeats.", "note": "This is one small glass. Its step scatters from glass to glass by 0.6 to 1.2 V, depending on the layer, so only the mean of many is a prediction. A state's shares are of its weight inside VASP's PAW spheres, and another division would give other shares.", "zero_of_the_shifts": "The blank only adds HfO₂ to HfO₂, which should shift nothing, yet its vacuum step lies 0.26 ± 0.05 V from that of the stack with no layer, for an unknown cause. So the zero of these shifts is unsure by about that much, and those from the blank were mostly more negative than the measured ones.", "threshold_shift_of_all_cells_V": {"mean": -0.274, "standard_error": 0.07, "cells": 127, "mean_from_the_stack_with_no_layer": -0.013}, "r2SCAN": {"vacuum_step_hafnia_less_silica_eV": -0.538, "slab_gap_eV": 4.428, "highest_filled_state_shares": {"O": 0.93, "Si": 0.0, "Hf": 0.04, "Zr": 0.01, "Eu": 0.02}, "lowest_empty_state_shares": {"O": 0.37, "Si": 0.24, "Hf": 0.01, "Zr": 0.03, "Eu": 0.35}, "threshold_shift_V": -1.465, "largest_force_left_eV_per_angstrom": 0.094, "dopants": {"Eu": {"effective_coordination_number": 4.86, "oxygen_bond_angstrom": 2.265, "share_of_its_oxygens_on_Si": 0.55, "share_of_its_oxygens_on_Hf": 0.25}, "Zr": {"effective_coordination_number": 4.81, "oxygen_bond_angstrom": 2.054, "share_of_its_oxygens_on_Si": 0.32, "share_of_its_oxygens_on_Hf": 0.47}}, "Si_O_Si_bridges": 43, "oxygens_on_one_Si": 10, "O_O_bonds": 0}, "structure_from_the_learned_potentials": {"cell_angstrom": [10.5, 10.5, 30.0], "elements": "O O Si O Si Si Si O O O O Si O O O O O O O Si O Si O Si O Si Si O O Si O Si O O O O O Si O O Si O Si Si O O Si O O O O Si Si O O O Si O Si O O O O O O O O Si O Si Si O Hf O O Hf O Hf O O Hf O Hf O O O O O Hf Hf O O Hf O O O O Hf O O Hf O O O O O O O Hf Hf O O O O Hf O Hf O Hf Hf O O Hf Hf Hf O O Hf O O Hf O Hf O O O O Hf O Hf O O O O O O Zr O O O Eu O O Eu Zr O O O O O Eu Zr Eu Zr O O", "tags": "0111000110110110100101010110110110111100010001011111101100011000100111012211111112222121122112112121121111221221212222211222112122222111221121211111111111111111111111", "positions_angstrom": [[1.367, 3.552, 9.378], [1.947, 1.267, 14.216], [7.067, 4.607, 9.816], [5.523, 3.357, 12.032], [2.68, 0.043, 7.583], [1.785, 3.06, 7.882], [7.221, 2.867, 6.267], [6.501, 9.242, 11.843], [0.145, 10.249, 12.105], [1.906, 1.447, 7.815], [7.821, 0.867, 11.547], [3.782, 7.443, 12.407], [5.672, 4.278, 8.97], [9.462, 7.936, 12.36], [4.424, 5.971, 12.156], [3.459, 10.0, 8.929], [1.45, 3.09, 12.203], [0.466, 3.497, 6.957], [2.461, 7.602, 8.909], [9.026, 3.052, 14.002], [6.526, 1.433, 5.866], [1.419, 7.201, 14.272], [8.234, 2.994, 7.619], [6.754, 10.434, 10.766], [9.153, 5.465, 6.889], [5.633, 4.909, 12.441], [7.924, 0.308, 14.946], [6.089, 9.77, 7.1], [9.818, 1.366, 10.183], [6.218, 8.79, 13.369], [8.081, 5.749, 9.207], [0.394, 0.153, 10.561], [1.571, 9.497, 17.266], [5.876, 3.805, 6.48], [10.139, 1.033, 18.971], [2.519, 3.861, 14.613], [6.828, 5.359, 11.309], [1.965, 2.643, 10.713], [10.291, 7.312, 8.202], [7.688, 7.738, 7.677], [4.943, 3.433, 7.79], [9.058, 9.973, 14.173], [8.811, 6.591, 8.01], [9.366, 3.856, 6.737], [3.839, 0.305, 6.435], [3.79, 8.317, 11.049], [5.399, 0.698, 6.832], [3.574, 2.69, 10.695], [8.626, 4.537, 14.521], [6.211, 5.107, 13.899], [2.263, 7.255, 12.877], [1.587, 2.773, 13.843], [8.662, 2.143, 11.031], [5.242, 8.067, 8.89], [7.851, 3.228, 10.16], [0.061, 3.0, 14.539], [3.756, 8.474, 9.461], [8.5, 3.417, 5.347], [6.584, 8.789, 8.267], [5.498, 0.937, 10.609], [5.177, 7.445, 16.512], [1.533, 9.385, 7.286], [3.312, 3.668, 7.58], [7.314, 9.8, 9.316], [6.452, 10.035, 14.544], [0.505, 9.265, 9.679], [5.182, 1.82, 8.022], [10.06, 9.174, 13.14], [1.734, 1.037, 10.519], [4.725, 1.984, 11.629], [1.046, 8.33, 8.465], [0.606, 8.662, 14.324], [8.393, 9.546, 23.118], [4.895, 0.482, 24.646], [8.342, 6.719, 20.749], [1.401, 10.43, 19.182], [1.396, 1.458, 20.743], [4.984, 5.146, 19.152], [0.272, 6.042, 14.155], [4.999, 9.276, 20.947], [10.165, 2.53, 20.544], [10.14, 5.414, 22.837], [1.388, 4.295, 23.122], [3.143, 0.158, 22.834], [3.141, 5.406, 22.828], [3.192, 3.902, 18.914], [10.143, 0.164, 22.826], [6.63, 3.89, 19.044], [1.314, 5.135, 19.204], [6.643, 6.882, 24.219], [1.391, 0.48, 24.647], [3.067, 6.554, 18.621], [4.834, 0.045, 19.293], [1.388, 2.922, 24.597], [3.265, 9.069, 19.113], [3.096, 1.094, 18.983], [4.888, 2.924, 24.6], [8.39, 5.174, 19.231], [3.14, 2.88, 22.64], [10.134, 6.313, 19.081], [6.626, 2.586, 20.544], [8.39, 5.734, 24.653], [4.55, 9.87, 17.013], [6.628, 1.088, 19.018], [1.437, 6.67, 20.698], [1.445, 4.0, 20.936], [10.141, 8.137, 22.64], [6.642, 8.135, 22.636], [6.625, 7.783, 20.493], [10.142, 6.884, 24.225], [4.892, 5.733, 24.642], [4.854, 6.677, 20.626], [10.143, 2.888, 22.639], [8.361, 3.99, 20.983], [3.143, 6.879, 24.215], [3.142, 8.132, 22.631], [10.143, 1.63, 24.22], [6.644, 0.163, 22.829], [6.643, 1.628, 24.224], [3.118, 2.58, 20.509], [7.117, 7.561, 13.804], [8.393, 0.481, 24.646], [1.392, 9.546, 23.118], [3.142, 1.629, 24.225], [10.109, 7.78, 20.489], [4.873, 4.007, 20.942], [8.391, 8.176, 24.592], [3.127, 7.729, 20.57], [4.891, 8.174, 24.59], [8.394, 2.922, 24.594], [4.891, 4.291, 23.122], [6.643, 5.41, 22.83], [8.392, 4.298, 23.124], [1.31, 9.229, 20.856], [6.667, 9.108, 18.861], [8.337, 9.267, 20.96], [1.394, 8.174, 24.591], [4.893, 9.545, 23.118], [4.852, 1.479, 20.765], [8.379, 0.042, 19.379], [1.394, 5.733, 24.648], [8.509, 5.002, 17.128], [6.637, 2.884, 22.643], [0.197, 6.882, 16.615], [6.654, 6.396, 18.874], [4.439, 1.203, 12.979], [10.254, 5.125, 16.061], [4.622, 8.403, 13.478], [8.398, 1.462, 20.808], [3.963, 2.099, 16.335], [9.996, 8.798, 16.585], [9.853, 9.032, 18.862], [4.921, 4.85, 17.05], [8.482, 6.171, 12.934], [6.469, 8.909, 16.839], [8.064, 10.466, 16.528], [2.522, 7.298, 15.459], [10.13, 3.849, 19.085], [9.059, 2.997, 12.374], [7.937, 7.703, 16.374], [6.679, 5.778, 16.0], [3.232, 8.12, 17.166], [3.806, 0.583, 14.916], [3.267, 3.834, 16.539], [1.348, 4.463, 17.154], [8.046, 1.877, 14.588]]}, "structure_after_r2SCAN": {"cell_angstrom": [10.5, 10.5, 30.0], "elements": "O O Si O Si Si Si O O O O Si O O O O O O O Si O Si O Si O Si Si O O Si O Si O O O O O Si O O Si O Si Si O O Si O O O O Si Si O O O Si O Si O O O O O O O O Si O Si Si O Hf O O Hf O Hf O O Hf O Hf O O O O O Hf Hf O O Hf O O O O Hf O O Hf O O O O O O O Hf Hf O O O O Hf O Hf O Hf Hf O O Hf Hf Hf O O Hf O O Hf O Hf O O O O Hf O Hf O O O O O O Zr O O O Eu O O Eu Zr O O O O O Eu Zr Eu Zr O O", "tags": "0111000110110110100101010110110110111100010001011111101100011000100111012211111112222121122112112121121111221221212222211222112122222111221121211111111111111111111111", "positions_angstrom": [[1.367, 3.552, 9.378], [1.701, 1.097, 14.046], [7.068, 4.576, 9.792], [5.543, 3.186, 11.928], [2.68, 0.043, 7.583], [1.785, 3.06, 7.882], [7.221, 2.867, 6.267], [6.469, 9.135, 11.747], [0.067, 10.276, 12.056], [1.906, 1.447, 7.815], [7.748, 0.836, 11.505], [3.774, 7.268, 12.281], [5.672, 4.278, 8.97], [9.495, 7.889, 12.119], [4.416, 5.824, 11.928], [3.459, 10.0, 8.929], [1.319, 3.053, 12.121], [0.466, 3.497, 6.957], [2.461, 7.602, 8.909], [8.924, 2.911, 13.896], [6.526, 1.433, 5.866], [1.4, 6.966, 14.042], [8.234, 2.994, 7.619], [6.699, 10.376, 10.743], [9.153, 5.465, 6.889], [5.568, 4.742, 12.363], [7.909, 0.095, 14.84], [6.089, 9.77, 7.1], [9.742, 1.304, 10.073], [6.219, 8.561, 13.228], [8.081, 5.749, 9.207], [0.346, 0.153, 10.516], [1.646, 9.244, 16.944], [5.876, 3.805, 6.48], [10.113, 0.599, 18.665], [2.47, 3.675, 14.444], [6.818, 5.231, 11.296], [1.924, 2.622, 10.68], [10.291, 7.312, 8.202], [7.688, 7.738, 7.677], [4.943, 3.433, 7.79], [9.085, 9.756, 14.115], [8.811, 6.591, 8.01], [9.366, 3.856, 6.737], [3.839, 0.305, 6.435], [3.793, 8.296, 11.032], [5.399, 0.698, 6.832], [3.528, 2.654, 10.674], [8.479, 4.39, 14.373], [5.918, 4.871, 13.882], [2.236, 7.028, 12.641], [1.467, 2.638, 13.726], [8.603, 2.077, 10.939], [5.242, 8.067, 8.89], [7.846, 3.189, 10.069], [-0.038, 2.932, 14.452], [3.756, 8.474, 9.461], [8.5, 3.417, 5.347], [6.584, 8.789, 8.267], [5.409, 0.818, 10.559], [5.149, 7.125, 16.326], [1.533, 9.385, 7.286], [3.312, 3.668, 7.58], [7.314, 9.8, 9.316], [6.485, 9.778, 14.403], [0.505, 9.265, 9.679], [5.182, 1.82, 8.022], [10.078, 9.072, 12.988], [1.683, 1.026, 10.475], [4.649, 1.864, 11.584], [1.046, 8.33, 8.465], [0.677, 8.485, 14.078], [8.372, 9.005, 22.809], [4.874, -0.06, 24.336], [8.341, 6.241, 20.457], [1.387, 9.998, 18.936], [1.37, 0.971, 20.447], [4.999, 4.678, 18.924], [0.224, 5.84, 13.874], [4.972, 8.766, 20.648], [10.139, 2.046, 20.249], [10.119, 4.873, 22.528], [1.367, 3.754, 22.813], [3.122, -0.383, 22.525], [3.12, 4.864, 22.518], [3.159, 3.489, 18.662], [10.122, -0.378, 22.517], [6.637, 3.437, 18.786], [1.294, 4.692, 18.986], [6.622, 6.34, 23.91], [1.37, -0.061, 24.338], [3.017, 6.149, 18.356], [4.799, -0.41, 19.034], [1.367, 2.381, 24.287], [3.196, 8.652, 18.868], [3.082, 0.664, 18.719], [4.866, 2.382, 24.291], [8.403, 4.715, 19.006], [3.119, 2.338, 22.331], [10.141, 5.884, 18.781], [6.605, 2.093, 20.253], [8.369, 5.193, 24.344], [4.55, 9.529, 16.858], [6.593, 0.623, 18.763], [1.422, 6.188, 20.448], [1.43, 3.49, 20.666], [10.12, 7.596, 22.33], [6.62, 7.594, 22.327], [6.617, 7.309, 20.197], [10.121, 6.343, 23.916], [4.871, 5.191, 24.332], [4.836, 6.204, 20.331], [10.122, 2.346, 22.33], [8.354, 3.474, 20.7], [3.122, 6.338, 23.906], [3.121, 7.59, 22.322], [10.122, 1.089, 23.911], [6.622, -0.379, 22.52], [6.622, 1.087, 23.915], [3.098, 2.107, 20.221], [7.128, 7.307, 13.54], [8.372, -0.061, 24.337], [1.371, 9.004, 22.809], [3.121, 1.087, 23.915], [10.104, 7.32, 20.201], [4.857, 3.501, 20.656], [8.37, 7.634, 24.283], [3.105, 7.257, 20.276], [4.87, 7.632, 24.28], [8.373, 2.381, 24.285], [4.87, 3.75, 22.812], [6.622, 4.869, 22.521], [8.371, 3.756, 22.815], [1.295, 8.736, 20.586], [6.665, 8.658, 18.6], [8.324, 8.77, 20.65], [1.373, 7.633, 24.282], [4.872, 9.004, 22.809], [4.826, 1.004, 20.491], [8.361, -0.41, 19.096], [1.373, 5.192, 24.339], [8.572, 4.62, 16.943], [6.616, 2.342, 22.334], [0.248, 6.665, 16.295], [6.654, 5.93, 18.597], [4.277, 1.057, 12.894], [10.244, 4.884, 15.866], [4.624, 8.177, 13.393], [8.38, 0.972, 20.512], [3.821, 1.741, 16.111], [10.029, 8.627, 16.318], [9.918, 8.627, 18.614], [4.891, 4.466, 16.866], [8.64, 6.008, 12.679], [6.445, 8.608, 16.582], [8.028, 10.228, 16.414], [2.547, 6.997, 15.178], [10.13, 3.415, 18.845], [9.021, 2.915, 12.276], [7.937, 7.422, 16.142], [6.688, 5.425, 15.881], [3.234, 7.724, 16.939], [3.514, 0.173, 14.753], [3.226, 3.514, 16.356], [1.304, 4.165, 16.928], [8.026, 1.664, 14.46]]}, "run_times": ["melt and quench of 2 cells with the learned potential PET-MAD, 64 runs (166 atoms): 3,130 to 5,239 s each on 4 vCPUs (AMD EPYC, Intel Xeon).", "r²SCAN relaxation in VASP, 128 runs (166 atoms): 823 to 12,157 s each on 16 vCPUs (AMD EPYC, Intel Xeon).", "HSE06 single point in VASP, 4 runs (166 atoms): 1,653 to 2,322 s each on 16 vCPUs (AMD EPYC, Intel Xeon)."]}